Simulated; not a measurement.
{"material": "amorphous SiO₂/largely crystalline HfO₂ with an oxide layer of 50% Lu and 50% Mg", "family": "dipole layers between amorphous silica and largely crystalline hafnia", "design": {"dopant": "Mg", "codopant": "Lu", "share": 50}, "added_cations_1e14_per_cm2": {"Lu": 3.63, "Mg": 3.63}, "method": "Learned potentials made this structure. NEP89 quenched the two films, and PET-MAD relaxed them, and then, with every mass set to 25 u, melted the middle of the stack at 5000 K, held it at 3200 K for 4.5 ps, cooled it to 1400 K in 9 ps and then to 100 K, and relaxed it. r²SCAN at 500 eV (PAW, Γ point, dipole correction) then relaxed it for up to 12 steps, towards 0.12 eV/Å. Atoms tagged 0 stayed where the potentials put them, and those tagged 2 moved as one body. The undoped stacks' and crystalline oxides' values were calculated beforehand in the DFT code, with the same PAW files. A threshold shift is the vacuum step of a blank, which is the same stack with a layer of HfO₂, less this stack's.", "check_against_measurements": "This method missed its check: for six elements, differences between mean shifts were 0.32 V off, where 0.25 was allowed and predicting no change gives 0.44. That supports a large change's direction, and not its size. The other quantities are unchecked. No measured shift was compared for Lu.", "limits": "There is no silicon channel, gate metal or fixed charge, and the layer was put at the interface by hand. The potentials have no explicit long-range electrostatics. PET-MAD's energies favour large dipoles more than r²SCAN's do, so it probably exaggerates differences between layers. The slab's free faces can set its gap. The melt's height is fixed by an assumed volume for each oxide, which the added thickness mostly repeats.", "note": "This is one small glass. Its step scatters from glass to glass by 0.6 to 1.2 V, depending on the layer, so only the mean of many is a prediction. A state's shares are as the DFT code divides it among the atoms, and another division would give other shares.", "zero_of_the_shifts": "The blank only adds HfO₂ to HfO₂, which should shift nothing, yet its vacuum step lies 0.26 ± 0.05 V from that of the stack with no layer, for an unknown cause. So the zero of these shifts is unsure by about that much, and those from the blank were mostly more negative than the measured ones.", "threshold_shift_of_all_cells_V": {"mean": -0.289, "standard_error": 0.077, "cells": 128, "mean_from_the_stack_with_no_layer": -0.025}, "r2SCAN": {"vacuum_step_hafnia_less_silica_eV": -0.406, "slab_gap_eV": 4.082, "highest_filled_state_shares": {"O": 0.95, "Si": 0.0, "Hf": 0.05, "Mg": 0.0, "Lu": 0.0}, "lowest_empty_state_shares": {"O": 0.57, "Si": 0.05, "Hf": 0.25, "Mg": 0.06, "Lu": 0.08}, "threshold_shift_V": -1.238, "largest_force_left_eV_per_angstrom": 0.564, "dopants": {"Lu": {"effective_coordination_number": 4.89, "oxygen_bond_angstrom": 2.198, "share_of_its_oxygens_on_Si": 0.53, "share_of_its_oxygens_on_Hf": 0.53}, "Mg": {"effective_coordination_number": 3.87, "oxygen_bond_angstrom": 2.01, "share_of_its_oxygens_on_Si": 0.65, "share_of_its_oxygens_on_Hf": 0.47}}, "Si_O_Si_bridges": 41, "oxygens_on_one_Si": 14, "O_O_bonds": 0}, "structure_from_the_learned_potentials": {"cell_angstrom": [10.5, 10.5, 29.0], "elements": "O O O O O O Si Si Si O O O Si O Si Si Si Si O O O O O Si O O O Si O O Si O O O Si O O O Si O O Si O O O O O Si Si O Si O O O O O Si O O Si O Si O Si Si Si O O Si O O O O Hf Hf O Hf Hf O O Hf O O O Hf O O O O O O O Hf O Hf O O O O O Hf Hf O O O Hf Hf Hf O Hf O Hf O O O Hf O Hf O O O O O Hf O O O O O Hf O O Hf O Hf O O O Hf O O Hf Hf O O O Mg Lu Lu O O Mg O O Lu Mg O O O Lu Mg O", "tags": "110011000000110100011000011101011011011011000001000010111000010101010111122221121222212121222121212221222112111121121212212111122212111111112212111111111111111111", "positions_angstrom": [[7.033, 7.222, 11.891], [4.314, 7.64, 11.033], [2.245, 6.961, 6.205], [9.739, 0.756, 5.418], [9.335, 8.814, 14.605], [6.79, 10.322, 10.583], [4.377, 3.445, 6.986], [8.325, 4.834, 6.766], [2.793, 5.748, 7.133], [3.972, 4.904, 6.354], [1.731, 2.239, 9.056], [9.006, 8.667, 5.746], [3.603, 1.049, 11.503], [4.022, 2.634, 11.455], [6.05, 4.673, 8.994], [3.069, 3.936, 11.723], [5.438, 9.182, 6.822], [8.047, 7.608, 6.543], [8.058, 1.578, 7.189], [1.561, 3.613, 11.244], [1.258, 8.996, 12.696], [2.16, 9.079, 7.955], [0.265, 2.458, 6.995], [9.608, 6.411, 8.777], [4.755, 3.789, 8.546], [6.794, 3.995, 10.354], [8.542, 3.34, 14.898], [8.495, 9.831, 13.753], [3.973, 8.956, 6.147], [8.465, 5.023, 12.33], [6.451, 1.424, 7.066], [6.089, 4.595, 12.978], [4.184, 6.483, 14.169], [10.213, 9.863, 7.625], [8.499, 6.53, 11.66], [7.572, 2.457, 12.514], [1.187, 9.284, 5.548], [5.645, 6.147, 9.462], [3.544, 5.04, 14.702], [9.506, 5.06, 7.879], [9.03, 6.066, 10.199], [7.743, 2.129, 14.218], [5.422, 9.258, 8.465], [1.712, 4.614, 7.605], [3.032, 2.526, 6.872], [6.487, 8.022, 6.416], [5.645, 2.652, 6.354], [4.121, 6.499, 9.895], [9.346, 2.083, 6.329], [3.34, 6.514, 8.446], [2.411, 8.58, 6.419], [6.914, 4.845, 7.613], [4.313, 0.296, 12.737], [8.411, 7.38, 8.152], [0.35, 9.272, 10.17], [10.031, 1.898, 10.613], [1.076, 2.177, 10.563], [0.404, 7.352, 8.548], [8.251, 6.157, 5.829], [1.647, 2.975, 7.627], [6.047, 0.08, 6.263], [10.474, 8.917, 11.741], [5.942, 1.275, 8.599], [7.195, 4.022, 11.974], [10.173, 9.781, 6.004], [5.61, 0.004, 9.469], [8.738, 3.546, 5.845], [4.221, 0.17, 10.264], [0.667, 8.96, 8.569], [4.794, 4.186, 15.335], [1.413, 0.095, 15.34], [9.223, 9.954, 12.2], [0.122, 7.423, 18.13], [2.0, 4.45, 22.05], [8.997, 4.444, 22.056], [0.248, 0.308, 21.758], [0.253, 7.033, 23.151], [7.024, 8.492, 19.213], [5.477, 9.539, 19.953], [7.251, 5.559, 21.771], [5.136, 2.696, 16.691], [7.251, 0.31, 21.765], [5.502, 5.89, 23.582], [0.232, 3.03, 21.567], [3.749, 1.78, 23.151], [8.044, 9.098, 17.582], [1.998, 0.64, 23.568], [1.987, 1.045, 11.37], [5.497, 3.078, 23.535], [2.047, 9.414, 20.008], [2.008, 8.333, 23.514], [3.767, 8.282, 21.562], [0.244, 1.782, 23.15], [9.149, 5.625, 15.908], [3.758, 7.035, 23.15], [6.648, 4.271, 17.421], [9.004, 8.33, 23.528], [3.963, 9.145, 14.829], [2.004, 5.893, 23.574], [1.992, 3.08, 23.517], [5.503, 9.695, 22.046], [0.255, 8.878, 19.379], [9.0, 0.635, 23.576], [3.753, 0.31, 21.756], [5.508, 8.332, 23.526], [7.309, 3.336, 19.235], [1.856, 0.818, 17.154], [5.503, 4.444, 22.059], [6.886, 9.649, 13.625], [3.79, 2.71, 19.527], [0.645, 4.965, 17.819], [5.022, 5.628, 18.456], [5.495, 0.635, 23.574], [3.802, 1.341, 16.162], [2.023, 3.765, 19.905], [7.247, 1.781, 23.158], [5.765, 2.042, 18.586], [8.999, 9.694, 22.049], [8.713, 0.854, 14.281], [9.006, 5.888, 23.58], [3.757, 3.031, 21.569], [0.277, 10.379, 18.074], [3.755, 5.557, 21.766], [3.739, 8.635, 19.22], [5.433, 4.253, 19.952], [6.816, 7.092, 15.577], [2.114, 5.041, 15.54], [8.991, 3.078, 23.534], [7.245, 3.028, 21.573], [2.001, 9.699, 22.042], [8.89, 9.524, 19.914], [0.25, 5.556, 21.765], [5.009, 7.775, 15.886], [2.976, 1.108, 18.81], [0.185, 3.496, 19.103], [9.005, 4.388, 19.874], [8.829, 2.173, 18.665], [6.653, 6.584, 19.086], [1.909, 6.62, 17.25], [0.737, 2.475, 17.259], [0.247, 8.281, 21.565], [7.256, 7.035, 23.157], [1.916, 8.946, 14.568], [7.257, 8.279, 21.568], [5.31, 8.417, 17.764], [3.092, 4.306, 13.286], [5.106, 6.155, 12.41], [9.17, 7.682, 16.327], [7.181, 5.016, 15.336], [6.319, 1.852, 14.997], [3.401, 6.653, 19.149], [8.458, 1.017, 11.155], [3.916, 3.848, 17.878], [1.087, 7.497, 15.632], [0.133, 4.145, 15.882], [8.882, 0.304, 18.209], [2.597, 8.627, 17.531], [3.693, 5.24, 10.926], [9.752, 7.488, 12.06], [5.738, 9.088, 11.97], [4.763, 0.489, 14.61], [4.013, 6.285, 16.725]]}, "structure_after_r2SCAN": {"cell_angstrom": [10.5, 10.5, 29.0], "elements": "O O O O O O Si Si Si O O O Si O Si Si Si Si O O O O O Si O O O Si O O Si O O O Si O O O Si O O Si O O O O O Si Si O Si O O O O O Si O O Si O Si O Si Si Si O O Si O O O O Hf Hf O Hf Hf O O Hf O O O Hf O O O O O O O Hf O Hf O O O O O Hf Hf O O O Hf Hf Hf O Hf O Hf O O O Hf O Hf O O O O O Hf O O O O O Hf O O Hf O Hf O O O Hf O O Hf Hf O O O Mg Lu Lu O O Mg O O Lu Mg O O O Lu Mg O", "tags": "110011000000110100011000011101011011011011000001000010111000010101010111122221121222212121222121212221222112111121121212212111122212111111112212111111111111111111", "positions_angstrom": [[7.009, 7.225, 11.887], [4.308, 7.75, 10.932], [2.245, 6.961, 6.205], [9.739, 0.756, 5.418], [9.358, 8.844, 14.394], [6.593, 10.343, 10.652], [4.377, 3.445, 6.986], [8.325, 4.834, 6.766], [2.793, 5.748, 7.133], [3.972, 4.904, 6.354], [1.731, 2.239, 9.056], [9.006, 8.667, 5.746], [3.492, 1.218, 11.311], [3.88, 2.794, 11.159], [6.05, 4.673, 8.994], [2.915, 4.043, 11.585], [5.438, 9.182, 6.822], [8.047, 7.608, 6.543], [8.058, 1.578, 7.189], [1.387, 3.725, 11.14], [1.272, 9.009, 12.629], [2.16, 9.079, 7.955], [0.265, 2.458, 6.995], [9.608, 6.411, 8.777], [4.755, 3.789, 8.546], [6.857, 3.964, 10.279], [8.579, 3.368, 14.734], [8.481, 9.889, 13.635], [3.973, 8.956, 6.147], [8.486, 5.041, 12.302], [6.451, 1.424, 7.066], [6.114, 4.578, 12.856], [4.147, 6.541, 13.838], [10.213, 9.863, 7.625], [8.478, 6.568, 11.638], [7.607, 2.45, 12.409], [1.187, 9.284, 5.548], [5.627, 6.114, 9.538], [3.513, 5.151, 14.47], [9.506, 5.06, 7.879], [8.994, 6.065, 10.18], [7.769, 2.154, 14.101], [5.422, 9.258, 8.465], [1.712, 4.614, 7.605], [3.032, 2.526, 6.872], [6.487, 8.022, 6.416], [5.645, 2.652, 6.354], [4.093, 6.562, 9.873], [9.346, 2.083, 6.329], [3.34, 6.514, 8.446], [2.411, 8.58, 6.419], [6.914, 4.845, 7.613], [4.311, 0.593, 12.542], [8.411, 7.38, 8.152], [0.351, 9.314, 10.14], [9.912, 1.951, 10.478], [0.955, 2.247, 10.509], [0.404, 7.352, 8.548], [8.251, 6.157, 5.829], [1.647, 2.975, 7.627], [6.047, 0.08, 6.263], [10.465, 8.958, 11.708], [5.942, 1.275, 8.599], [7.25, 4.016, 11.889], [10.173, 9.781, 6.004], [5.5, 0.023, 9.461], [8.738, 3.546, 5.845], [4.036, 0.286, 10.08], [0.667, 8.96, 8.569], [4.772, 4.323, 15.086], [1.376, 0.284, 14.938], [9.198, 10.023, 12.089], [0.154, 7.544, 17.837], [1.852, 4.601, 21.671], [8.849, 4.595, 21.677], [0.1, 0.46, 21.379], [0.105, 7.185, 22.772], [6.884, 8.689, 18.811], [5.349, 9.769, 19.553], [7.103, 5.71, 21.392], [5.059, 2.855, 16.424], [7.103, 0.461, 21.386], [5.354, 6.041, 23.203], [0.084, 3.182, 21.188], [3.601, 1.932, 22.772], [8.017, 9.169, 17.219], [1.85, 0.792, 23.189], [1.87, 1.161, 11.37], [5.349, 3.229, 23.156], [1.887, 9.514, 19.597], [1.86, 8.485, 23.135], [3.619, 8.434, 21.184], [0.096, 1.933, 22.771], [9.137, 5.671, 15.599], [3.61, 7.187, 22.772], [6.572, 4.373, 17.126], [8.856, 8.482, 23.149], [4.119, 9.209, 14.283], [1.856, 6.045, 23.195], [1.844, 3.232, 23.138], [5.356, 9.847, 21.668], [0.078, 9.01, 19.066], [8.852, 0.787, 23.197], [3.605, 0.461, 21.377], [5.36, 8.483, 23.147], [7.191, 3.46, 18.916], [1.782, 0.879, 16.769], [5.355, 4.596, 21.68], [6.872, 9.737, 13.564], [3.682, 2.801, 19.187], [0.549, 5.058, 17.496], [4.802, 5.821, 18.194], [5.347, 0.786, 23.195], [3.726, 1.513, 15.85], [1.894, 3.826, 19.534], [7.099, 1.933, 22.779], [5.611, 2.171, 18.312], [8.851, 9.846, 21.67], [8.714, 0.873, 14.251], [8.858, 6.039, 23.201], [3.609, 3.182, 21.191], [0.185, 10.477, 17.717], [3.607, 5.709, 21.387], [3.608, 9.202, 18.604], [5.285, 4.405, 19.599], [6.845, 7.128, 15.303], [2.1, 5.142, 15.339], [8.843, 3.23, 23.155], [7.097, 3.18, 21.194], [1.854, 9.851, 21.664], [8.719, 9.702, 19.552], [0.102, 5.708, 21.386], [5.076, 7.881, 15.518], [3.014, 1.072, 18.469], [0.048, 3.583, 18.758], [8.869, 4.528, 19.502], [8.687, 2.279, 18.324], [6.418, 6.802, 18.694], [1.832, 6.586, 16.965], [0.624, 2.57, 16.968], [0.099, 8.432, 21.186], [7.108, 7.187, 22.778], [1.992, 9.05, 14.471], [7.109, 8.431, 21.189], [5.273, 8.79, 17.286], [2.976, 4.281, 13.168], [5.26, 6.191, 12.227], [9.182, 7.702, 16.069], [7.164, 5.061, 15.064], [6.328, 1.96, 14.852], [3.209, 7.063, 18.614], [8.345, 1.01, 11.004], [3.776, 3.995, 17.57], [1.065, 7.567, 15.404], [0.088, 4.181, 15.544], [8.806, 0.436, 17.754], [2.64, 9.241, 16.801], [3.556, 5.375, 10.885], [9.739, 7.529, 11.983], [5.45, 9.205, 12.102], [4.753, 0.663, 14.41], [4.006, 6.463, 16.372]]}, "run_times": ["melt and quench of 2 cells with the learned potential PET-MAD, 64 runs (162 atoms): 2,270 to 4,951 s each on 4 vCPUs (AMD EPYC, Intel Xeon).", "r²SCAN relaxation, 128 runs (162 atoms): 87 to 965 s each on 16 vCPUs (AMD EPYC, Intel Xeon).", "HSE06 single point, 4 runs (162 atoms): 624 to 1,263 s each on 16 vCPUs (AMD EPYC, Intel Xeon)."]}